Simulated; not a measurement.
{"formula": "Mn2AlSi", "space_group": "Pmmm", "property": "optical response and colour of a metal", "method": {"name": "r²SCAN", "program": "dft", "known_error": "In our tests on 21 metals, its reflectance near 633 nm missed the measured one by 4 percentage points in the median, but by 19 to 28 in copper, TiN and AuAl₂, and in an earlier test by 38 in VN."}, "notes": ["The spectrum is that of independent particles, without local fields or spin–orbit coupling. The free electrons' damping isn't calculated, but taken as 0.1 eV. The transitions between bands are smeared by 0.1 eV, and their lifetimes, which would smooth peaks and dips, are left out.", "A reflectance is a flat surface's at normal incidence, and the colour is that of its mirror reflection in daylight. They and ε are means over polarisations. The film is free-standing and has that mean ε, and the sunlight is AM1.5G. The sphere is far smaller than the wavelength, and a value for a range is a mean over photon energy.", "These are the figures of the magnetic order that is given, and can change much with that order. The plasma energy and colour can be far off if the moments are false.", "The lowest plasmon is taken as the first energy at which ε₁ rises through zero with an ε₂ under 2, or under 5 if that zero is sharp. The strongest peak of energy loss can lie far higher. Over 8 eV ε₁ often grazes zero, so the plasmon can be many eV wide, and another zero could have counted. Its energy hasn't been tested against measurement.", "The remaining notes are on the crystal's structure and ground state.", "r²SCAN can give a metal moments that are too large, or that the real one lacks, and can choose the wrong order."], "caution": "The crystal's structure or ground state is in some doubt; see the notes after the results.", "values": {"unscreened_plasma_energy_of_free_electrons_eV": 3.72, "least_unscreened_plasma_energy_over_polarisations_eV": 2.45, "polarisation_of_plasmon_and_onset": "along b", "lowest_plasmon_eV": 18.65, "interband_onset_eV": null, "reflectance_percent": {"450 nm": 51, "550 nm": 51, "633 nm": 52, "650 nm": 53}, "permittivity_at_633_nm": {"ε1": 4.3, "ε2": 21}, "interband_ε2": {"0.5 eV": 31, "0.75 eV": 34, "1 eV": 35, "1.25 eV": 28, "1.5 eV": 24, "2 eV": 20, "3 eV": 16, "5 eV": 9.5}, "colour_CIELAB": {"L*": 77, "a*": 0, "b*": 1, "C*": 1}, "sunlight_absorbed_by_an_opaque_piece_percent": 45, "daylight_through_a_10_nm_film_percent": 22, "width_of_hyperbolic_range_eV": 0.04, "absorption_of_a_small_sphere_in_water_um2_per_um3": {"400 to 700 nm": 13, "700 to 1350 nm": 4.8}, "mean_interband_ε2_from_800_to_2500_nm": 31}, "structure": {"cell": {"a": 2.687, "b": 3.623, "c": 5.332}, "sites": [["Mn", "2q", 0, 0, 0.2562], ["Al", "1f", 0.5, 0.5, 0], ["Si", "1h", 0.5, 0.5, 0.5]], "relaxed_in": "r²SCAN", "starting_structure": "a calculated one from the Alexandria database"}, "ground_state": {"method": "r²SCAN", "program": "dft", "energy_above_hull_meV_per_atom": 51, "magnetic_order": "antiferromagnetic"}, "notes_on_the_results": {"notes": ["The free electrons' plasma energy is 3.72 eV (3.8 along a, 4.6 along b and 2.5 along c). The plasmon is given for light polarised along b, where the crystal conducts best. That polarisation's ε₁ first rises through zero at 1.99 eV, but with an ε₂ of 18 that is too damped to count as a plasmon. The lowest zero that is sharp, or has little loss, is the plasmon at 18.65 eV.", "Up to 8 eV, the mean ε₂ of the transitions between bands has a local peak of 11 at 6.0 eV. For light polarised along b, the ε₂ of the transitions between bands is already over 1 at 0.3 eV, the lowest energy that is looked at, so no onset is given. A clear window, in which it stays under 1 just above the plasmon, is looked for only where the plasmon lies under 5 eV.", "At 633 nm, by axis, ε is 2.7 + 18i along a, −0.34 + 18i along b and 10 + 26i along c. Depending on the polarisation, it reflects 50% along a, 52% along b and 54% along c, a contrast of 4 points.", "The absorption of a small sphere of it in water has no strong, clear peak between 0.5 and 5 eV, but rises to 48 μm² per μm³ by 5 eV. The sphere's plasmon needs ε₁ near −3.5 and a small ε₂.", "From 0.38 eV to 1.99 eV, ε₁ is negative for one polarisation and positive for another, and that is the widest of several such stretches. But to count as hyperbolic it has to be larger in size than ε₂ in both, and no such range is 0.05 eV wide. Within that stretch it comes nearest at 0.55 eV, where ε is −21 + 43i along a, −48 + 45i along b and 27 + 24i along c.", "The remaining notes are on the crystal's structure and ground state.", "The crystal's relaxation began in space group P4/mmm with 4 atoms in the primitive cell, and didn't keep that symmetry.", "Another structure of this formula, one built by analogy with a form of Fe₂AlSi, in space group P4/nmm, lies 17 meV per atom below the crystal.", "Against the structure on which the magnetic orders were first compared, the lowest one's relaxation strains the crystal by up to 17.1%."]}, "run_times": {"this_property": ["r²SCAN single point with independent-particle optics (8 atoms, 2,304 k-points, 576-point k-mesh for the optics, 92 bands, k·p interpolation between the k-points, spin-polarised): 65 s on 16 vCPUs (AMD EPYC)."]}}